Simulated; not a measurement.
{"formula": "RaUBr6", "space_group": "Cc", "property": "magnetic ordering temperature, exchange couplings and magnons", "method": {"name": "r²SCAN+rVV10 fit to collinear orders' energies, with a classical Monte Carlo", "program": "The DFT code and UppASD 6.0.2", "known_error": "Our tests had too few crystals with such spins to give its error."}, "notes": ["These values belong to the calculated collinear order, which may well not be the real one, and another order would have others.", "The couplings are from the energies of collinear orders, with the relaxed crystal held. 15 runs were made, in cells of up to 32 atoms. The k-meshes have 8 to 18 points.", "The Curie–Weiss temperature is much rougher than an ordering temperature, and can have the wrong sign where couplings compete.", "With the same couplings, quantum spins S would have mean-field and Curie–Weiss temperatures (S + 1)/S times as large as these classical ones.", "The remaining notes are on the crystal's structure and ground state.", "Nearly all the compounds of Ra from which the hull is built are copies of like elements' compounds, so a missing competing phase is likelier than usual.", "A partly filled 5f shell has several states in r²SCAN, and a calculation can end in one that is up to 0.1 eV per atom above the lowest, with another gap and another ranking of the magnetic orders.", "The ground state's moments on uranium are the spins alone, without the orbital moments that spin–orbit coupling brings. The real moments on uranium, and their order, may be quite different, or they may vanish.", "r²SCAN puts the filled 5f levels of uranium too high and the empty ones too low, so the real gap may be much wider than r²SCAN's, as it was by 1.5 to 2 eV in our tests of three dioxides.", "With spin–orbit coupling a gap in r²SCAN+rVV10 is usually too narrow, so it needn't be nearer the real one than the gap without.", "r²SCAN+rVV10 can choose the wrong magnetic order, or give one to a crystal that really has none."], "caution": "Some of these results are doubtful; see the notes after them.", "values": {"curie_temperature_K": null}, "structure": {"cell": {"a": 7.807, "b": 13.045, "c": 12.403, "beta": 100.61}, "sites": [["Ra", "4a", 0, 0.0813, 0], ["U", "4a", 0.0275, 0.4183, 0.0951], ["Br", "4a", 0.0696, 0.411, 0.4689], ["Br", "4a", 0.1978, 0.3032, 0.9563], ["Br", "4a", 0.2097, 0.1309, 0.462], ["Br", "4a", 0.368, 0.455, 0.2202], ["Br", "4a", 0.3451, 0.0479, 0.2066], ["Br", "4a", 0.4708, 0.255, 0.7088]], "relaxed_in": "r²SCAN+rVV10", "starting_structure": "a guess, made by putting other elements into another crystal's structure, with its cell estimated from like compounds, by learned potentials and a fit to DFT's volumes"}, "ground_state": {"method": "r²SCAN+rVV10", "program": "dft", "energy_above_hull_meV_per_atom": 47, "magnetic_order": "ferromagnetic", "kind_of_order_is_decided_in_this_method": false}, "notes_on_the_results": {"notes": ["Because of the f moments of U, none of the figures below is given as a value.", "They are fitted to E = −Σ J e·e over pairs of unit vectors, so a positive J favours parallel spins. There are 7 couplings, out to 9.3 Å, which take in those of longer bonds. The fit misses the energies by 0.00 meV per spin, where those energies span 0.37 meV per spin. The spins are U 2.0 μB, by the orders' net moments. Spin–orbit coupling is left out, and the functional describes the f moments of U badly, so what follows may be far from the truth.", "The chief couplings in meV, each with the first atom's number of such neighbours: U–U +0.07 (2 at 6.56 Å), +0.10 (2 at 7.60 Å), +0.01 (2 at 7.60 Å), +0.02 (2 at 7.81 Å), −0.03 (2 at 8.00 Å), +0.01 (2 at 9.05 Å), 0.00 (2 at 9.28 Å).", "All of one atom's couplings add up to: U +0.36 meV.", "In the model this order is stable against every small turn, so no spiral, canting or other order lies lower.", "In a classical Monte Carlo (UppASD) it orders at 0.91 K, against 1.4 K in mean field. The Curie–Weiss temperature is +1.4 K for these classical spins.", "Magnons, by UppASD's linear spin-wave theory without anisotropy: their band is 0.74 meV wide, and the stiffness D of ħω = Dq² is 2.4 meV Å², the geometric mean of three principal values that run from 1.1 to 3.7. That is an exchange stiffness A of 0.01 pJ/m.", "The remaining notes are on the crystal's structure and ground state.", "The crystal's relaxation moved far from the starting structure.", "The crystal's strongest bonds, judged by their lengths, formed layers before its relaxation, and now form a three-dimensional network.", "The magnetic order is undecided, since the lowest states are too close to rank with confidence.", "The gap depends on the order: in r²SCAN+rVV10 and on the same k-points, another state, with opposed spins and no net moment, has a gap that is 0.07 eV wider."]}, "run_times": {"this_property": ["r²SCAN+rVV10 single point, 15 runs (spin-polarised): from 4.9 min (32 atoms, 12 k-points) to 15 min (32 atoms, 9 k-points) on 16 vCPUs (Intel Xeon), summing to 2.1 h.", "UppASD, classical Heisenberg Monte Carlo temperature scan with the model's ground state and spin waves (2 spins and 14 couplings per cell, supercells of some thousands of spins): 19 s on 16 vCPUs (Intel Xeon).", "Together these used 34 vCPU-hours."]}}